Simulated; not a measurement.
{"formula": "HfZrIrCu", "space_group": "F-43m", "property": "Bader charges", "method": {"name": "r²SCAN, with Bader's analysis of the density", "program": "our DFT code", "known_error": "In our tests on over 100 crystals, our DFT code's and VASP's mean charges of an element differed by 0.01 e in the median, and by about 0.3 e at most, in perchlorates, where our DFT code's match a calculation with all the electrons."}, "notes": ["A Bader charge is not an oxidation state: in a salt it's usually smaller, and in an alloy it also counts how the atoms share the space.", "Our own script averages the atoms' charges, and gives any maximum of the density on a bond between two like atoms of a non-metal or metalloid to those atoms.", "Electrons between the atoms, as in an electride, count as an atom's unless the density has a maximum there.", "The values leave out spin–orbit coupling."], "values": {"mean_charges_e": {"Hf": 1.6, "Zr": 1.59, "Ir": -2.43, "Cu": -0.77}, "mean_basin_volumes_Å3": {"Hf": 13.8, "Zr": 13.5, "Ir": 26.2, "Cu": 16.0}}, "structure": {"cell": {"a": 6.527}, "sites": [["Hf", "4a", 0, 0, 0], ["Zr", "4b", 0.5, 0.5, 0.5], ["Ir", "4c", 0.25, 0.25, 0.25], ["Cu", "4d", 0.75, 0.75, 0.75]], "relaxed_in": "r²SCAN", "starting_structure": "a calculated one from the Alexandria database"}, "ground_state": {"method": "r²SCAN", "program": "our DFT code", "energy_above_hull_meV_per_atom": 76, "magnetic_order": "none"}, "run_times": {"this_property": ["Our DFT code, r²SCAN single point with Bader charges (4 atoms, 15×15×15 k-mesh): 21 s on 4 vCPUs (AMD EPYC)."]}}